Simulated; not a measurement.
{"material": "amorphous SiO₂/largely crystalline HfO₂ with an oxide layer of La", "family": "dipole layers between amorphous silica and largely crystalline hafnia", "design": {"dopant": "La", "codopant": null, "share": 50}, "added_cations_1e14_per_cm2": {"La": 7.26}, "method": "Learned potentials made this structure. NEP89 quenched the two films, and PET-MAD relaxed them, and then, with every mass set to 25 u, melted the middle of the stack at 5000 K, held it at 3200 K for 4.5 ps, cooled it to 1400 K in 9 ps and then to 100 K, and relaxed it. r²SCAN at 500 eV (PAW, Γ point, dipole correction) then relaxed it for up to 12 steps, towards 0.12 eV/Å. Atoms tagged 0 stayed where the potentials put them, and those tagged 2 moved as one body. The undoped stacks' and crystalline oxides' values were calculated beforehand in the DFT code, with the same PAW files. A threshold shift is the vacuum step of a blank, which is the same stack with a layer of HfO₂, less this stack's.", "check_against_measurements": "This method missed its check: for six elements, differences between mean shifts were 0.32 V off, where 0.25 was allowed and predicting no change gives 0.44. That supports a large change's direction, and not its size. The other quantities are unchecked.", "limits": "There is no silicon channel, gate metal or fixed charge, and the layer was put at the interface by hand. The potentials have no explicit long-range electrostatics. PET-MAD's energies favour large dipoles more than r²SCAN's do, so it probably exaggerates differences between layers. The slab's free faces can set its gap. The melt's height is fixed by an assumed volume for each oxide, which the added thickness mostly repeats.", "note": "This is one small glass. Its step scatters from glass to glass by 0.6 to 1.2 V, depending on the layer, so only the mean of many is a prediction. A state's shares are as the DFT code divides it among the atoms, and another division would give other shares.", "zero_of_the_shifts": "The blank only adds HfO₂ to HfO₂, which should shift nothing, yet its vacuum step lies 0.26 ± 0.05 V from that of the stack with no layer, for an unknown cause. So the zero of these shifts is unsure by about that much, and those from the blank were mostly more negative than the measured ones.", "threshold_shift_of_all_cells_V": {"mean": -0.573, "standard_error": 0.06, "cells": 127, "mean_from_the_stack_with_no_layer": -0.309}, "r2SCAN": {"vacuum_step_hafnia_less_silica_eV": 0.203, "slab_gap_eV": 3.872, "highest_filled_state_shares": {"O": 0.95, "Si": 0.0, "Hf": 0.05, "La": 0.0}, "lowest_empty_state_shares": {"O": 0.65, "Si": 0.21, "Hf": 0.01, "La": 0.13}, "threshold_shift_V": -1.83, "largest_force_left_eV_per_angstrom": 0.16, "dopants": {"La": {"effective_coordination_number": 4.86, "oxygen_bond_angstrom": 2.382, "share_of_its_oxygens_on_Si": 0.55, "share_of_its_oxygens_on_Hf": 0.52}}, "Si_O_Si_bridges": 39, "oxygens_on_one_Si": 18, "O_O_bonds": 0}, "structure_from_the_learned_potentials": {"cell_angstrom": [10.5, 10.5, 30.0], "elements": "O O O Si O Si Si Si O O O O O O Si O Si Si O O O O O O Si O Si O O Si Si Si O Si O O O Si Si O O O O O O O O Si O O O Si O Si O O O O O O Si O Si O Si O Si O Si O Si O O O O O O O Hf O O O O O O Hf Hf Hf O Hf O Hf O O Hf O O O O O O O O O O Hf O O Hf O O O O Hf O Hf Hf O O O O Hf O Hf O O Hf O O O Hf Hf O O Hf Hf Hf Hf O Hf Hf O O Hf O O O O La O O O O La La La La O La O La La O O", "tags": "10100011111111100111100011000101010111110011101110101110000000100111000011211211212212221111122212121121122211221111222221211221111121222221222111111111111111111111", "positions_angstrom": [[6.788, 7.426, 11.567], [4.009, 0.845, 6.013], [3.266, 3.908, 14.236], [4.506, 9.771, 6.128], [3.148, 3.468, 6.481], [2.521, 4.906, 7.077], [3.18, 5.678, 9.977], [9.16, 2.966, 9.489], [0.699, 4.577, 13.885], [0.652, 8.513, 10.726], [1.678, 2.158, 15.075], [8.494, 2.386, 18.658], [4.568, 5.948, 10.888], [8.581, 9.345, 12.664], [7.904, 5.842, 16.021], [4.399, 2.02, 8.374], [7.486, 9.611, 6.32], [4.177, 2.21, 9.946], [7.034, 5.286, 14.748], [4.543, 1.152, 11.107], [5.16, 9.817, 12.767], [7.993, 0.663, 6.178], [10.472, 0.589, 6.563], [8.596, 8.468, 5.906], [4.624, 10.042, 11.266], [8.761, 8.394, 10.182], [9.773, 7.464, 6.461], [3.448, 8.718, 5.417], [9.188, 4.302, 8.591], [1.744, 3.358, 13.976], [3.411, 1.947, 7.076], [8.392, 7.994, 11.778], [0.634, 7.739, 5.572], [1.54, 3.224, 10.957], [2.069, 1.305, 7.734], [1.549, 2.617, 12.47], [2.545, 7.136, 9.876], [2.19, 6.044, 17.401], [4.822, 9.082, 14.285], [7.901, 2.931, 10.5], [2.666, 6.396, 6.369], [0.243, 10.16, 8.958], [1.963, 7.221, 16.317], [2.586, 2.396, 10.081], [2.14, 7.45, 12.59], [9.349, 5.873, 6.388], [5.728, 9.709, 10.121], [2.158, 8.091, 11.142], [3.183, 9.369, 11.028], [8.902, 1.745, 8.457], [5.162, 3.428, 10.291], [9.834, 4.478, 7.102], [6.936, 5.287, 10.09], [6.617, 3.875, 10.829], [0.022, 2.979, 10.404], [1.863, 9.152, 7.257], [10.144, 7.732, 8.038], [6.03, 9.548, 5.547], [9.42, 3.087, 6.297], [0.948, 4.583, 7.251], [9.185, 1.55, 6.857], [3.348, 5.159, 8.434], [6.037, 6.597, 10.393], [7.209, 9.273, 7.883], [2.166, 7.961, 6.143], [7.499, 7.209, 16.71], [10.176, 8.671, 9.418], [9.195, 6.739, 12.442], [1.078, 0.036, 7.619], [4.611, 9.432, 7.726], [5.838, 8.989, 8.681], [5.655, 7.423, 9.069], [2.256, 4.517, 16.853], [3.398, 9.613, 14.793], [1.641, 4.385, 24.53], [6.571, 3.972, 12.428], [5.848, 6.208, 19.091], [4.08, 0.876, 24.58], [7.259, 9.599, 20.371], [5.986, 2.318, 18.762], [1.676, 2.638, 22.574], [0.558, 7.923, 20.942], [1.64, 0.885, 24.527], [6.892, 7.879, 24.531], [0.521, 0.839, 20.964], [5.517, 4.379, 23.057], [0.269, 4.382, 23.055], [8.186, 6.128, 24.155], [0.531, 4.42, 20.867], [7.202, 2.562, 20.419], [5.822, 9.565, 18.863], [1.957, 2.702, 20.448], [8.226, 4.484, 20.241], [4.082, 4.378, 24.581], [5.517, 0.877, 23.058], [9.33, 0.881, 24.583], [3.005, 4.683, 20.476], [1.678, 9.63, 22.573], [0.711, 10.014, 18.693], [9.333, 4.38, 24.581], [7.635, 1.321, 16.049], [3.529, 6.318, 18.321], [9.649, 2.633, 22.765], [4.957, 4.084, 17.212], [8.342, 0.881, 20.799], [8.184, 9.628, 24.156], [9.654, 9.633, 22.767], [4.401, 2.628, 22.767], [4.604, 7.911, 19.287], [5.749, 7.965, 20.962], [6.927, 6.13, 22.572], [9.652, 6.13, 22.762], [3.302, 9.484, 18.706], [6.757, 2.846, 16.981], [8.229, 7.818, 20.306], [9.802, 0.888, 19.324], [8.183, 2.63, 24.158], [4.402, 9.627, 22.765], [6.928, 9.624, 22.574], [6.892, 4.382, 24.528], [1.642, 7.879, 24.524], [4.562, 4.504, 19.203], [1.678, 6.127, 22.569], [3.556, 2.982, 16.217], [2.984, 0.778, 20.556], [4.402, 6.128, 22.765], [0.266, 0.883, 23.058], [5.758, 0.894, 20.845], [3.053, 7.792, 20.555], [5.746, 4.209, 20.858], [1.8, 9.566, 20.364], [4.417, 0.815, 19.135], [9.334, 7.878, 24.577], [0.989, 6.113, 18.544], [0.269, 7.879, 23.053], [5.52, 7.877, 23.058], [2.933, 6.127, 24.153], [2.932, 2.629, 24.156], [4.082, 7.877, 24.581], [7.213, 6.196, 20.542], [2.934, 9.626, 24.155], [6.926, 2.628, 22.575], [6.889, 0.878, 24.528], [1.664, 6.237, 20.51], [4.89, 7.494, 14.139], [5.442, 2.625, 15.3], [8.46, 9.989, 18.673], [7.898, 4.526, 17.043], [5.0, 5.402, 13.661], [9.414, 5.88, 15.398], [10.475, 9.501, 15.153], [3.692, 1.19, 17.113], [8.858, 2.012, 13.481], [0.67, 7.11, 14.356], [10.298, 0.36, 13.375], [6.648, 1.242, 13.924], [7.981, 9.419, 16.561], [2.157, 4.736, 10.854], [9.854, 4.323, 18.576], [3.523, 2.721, 19.144], [2.074, 9.94, 16.614], [8.869, 4.497, 13.382], [0.681, 2.457, 18.911], [6.096, 9.722, 15.086]]}, "structure_after_r2SCAN": {"cell_angstrom": [10.5, 10.5, 30.0], "elements": "O O O Si O Si Si Si O O O O O O Si O Si Si O O O O O O Si O Si O O Si Si Si O Si O O O Si Si O O O O O O O O Si O O O Si O Si O O O O O O Si O Si O Si O Si O Si O Si O O O O O O O Hf O O O O O O Hf Hf Hf O Hf O Hf O O Hf O O O O O O O O O O Hf O O Hf O O O O Hf O Hf Hf O O O O Hf O Hf O O Hf O O O Hf Hf O O Hf Hf Hf Hf O Hf Hf O O Hf O O O O La O O O O La La La La O La O La La O O", "tags": "10100011111111100111100011000101010111110011101110101110000000100111000011211211212212221111122212121121122211221111222221211221111121222221222111111111111111111111", "positions_angstrom": [[6.693, 7.578, 11.556], [4.009, 0.845, 6.013], [3.003, 4.292, 14.198], [4.506, 9.771, 6.128], [3.148, 3.468, 6.481], [2.521, 4.906, 7.077], [3.148, 5.759, 9.944], [9.109, 2.975, 9.493], [0.483, 4.814, 13.623], [0.617, 8.452, 10.681], [1.408, 2.555, 15.104], [8.111, 2.999, 18.435], [4.519, 6.012, 10.887], [8.335, 9.696, 12.436], [7.837, 6.354, 15.752], [4.399, 2.02, 8.374], [7.486, 9.611, 6.32], [4.147, 2.305, 9.923], [6.977, 5.925, 14.435], [4.537, 1.259, 11.082], [4.995, 9.82, 12.658], [7.993, 0.663, 6.178], [10.472, 0.589, 6.563], [8.596, 8.468, 5.906], [4.545, 10.134, 11.168], [8.688, 8.515, 10.103], [9.773, 7.464, 6.461], [3.448, 8.718, 5.417], [9.188, 4.302, 8.591], [1.538, 3.648, 13.91], [3.411, 1.947, 7.076], [8.257, 8.258, 11.712], [0.634, 7.739, 5.572], [1.493, 3.332, 10.928], [2.069, 1.305, 7.734], [1.513, 2.778, 12.454], [2.585, 7.234, 9.732], [1.848, 6.678, 17.234], [4.432, 9.382, 14.191], [7.823, 2.985, 10.471], [2.666, 6.396, 6.369], [0.243, 10.16, 8.958], [1.679, 7.892, 16.195], [2.558, 2.507, 10.062], [2.288, 7.518, 12.44], [9.349, 5.873, 6.388], [5.694, 9.782, 10.071], [2.182, 8.176, 11.012], [3.089, 9.533, 10.8], [8.902, 1.745, 8.457], [5.124, 3.544, 10.193], [9.834, 4.478, 7.102], [6.95, 5.374, 10.2], [6.542, 3.935, 10.843], [-0.028, 2.972, 10.407], [1.863, 9.152, 7.257], [10.144, 7.732, 8.038], [6.03, 9.548, 5.547], [9.42, 3.087, 6.297], [0.948, 4.583, 7.251], [9.185, 1.55, 6.857], [3.348, 5.159, 8.434], [5.995, 6.658, 10.434], [7.209, 9.273, 7.883], [2.166, 7.961, 6.143], [7.501, 7.679, 16.534], [10.136, 8.684, 9.405], [9.157, 7.111, 12.411], [1.078, 0.036, 7.619], [4.611, 9.432, 7.726], [5.838, 8.989, 8.681], [5.655, 7.423, 9.069], [1.921, 5.174, 16.649], [2.959, 9.954, 14.425], [1.31, 5.041, 24.305], [6.385, 4.035, 12.425], [5.52, 6.864, 18.856], [3.749, 1.532, 24.355], [6.94, 10.27, 20.217], [5.576, 3.104, 18.638], [1.345, 3.294, 22.348], [0.255, 8.571, 20.697], [1.309, 1.541, 24.301], [6.562, 8.535, 24.306], [0.196, 1.468, 20.739], [5.186, 5.035, 22.832], [-0.062, 5.038, 22.83], [7.855, 6.784, 23.93], [0.216, 5.077, 20.634], [6.898, 3.238, 20.226], [5.546, 10.151, 18.586], [1.616, 3.394, 20.186], [7.892, 5.143, 19.985], [3.752, 5.034, 24.356], [5.186, 1.533, 22.833], [8.999, 1.537, 24.357], [2.706, 5.251, 20.259], [1.347, 10.286, 22.347], [0.42, 10.703, 18.456], [9.002, 5.036, 24.355], [7.211, 1.749, 16.003], [3.163, 6.926, 18.201], [9.318, 3.289, 22.54], [4.699, 4.79, 16.972], [8.028, 1.573, 20.629], [7.853, 10.284, 23.931], [9.323, 10.289, 22.542], [4.07, 3.284, 22.542], [4.244, 8.539, 19.112], [5.411, 8.629, 20.742], [6.596, 6.786, 22.346], [9.321, 6.786, 22.536], [3.0, 10.144, 18.567], [6.482, 3.404, 16.834], [7.888, 8.466, 20.15], [9.474, 1.531, 19.116], [7.852, 3.286, 23.932], [4.071, 10.283, 22.539], [6.598, 10.28, 22.348], [6.561, 5.038, 24.302], [1.311, 8.534, 24.299], [4.28, 5.126, 18.977], [1.347, 6.782, 22.343], [3.261, 3.569, 16.241], [2.655, 1.532, 20.301], [4.072, 6.784, 22.539], [-0.065, 1.539, 22.832], [5.442, 1.493, 20.591], [2.738, 8.434, 20.393], [5.427, 4.888, 20.66], [1.464, 10.233, 20.138], [4.078, 1.479, 18.907], [9.003, 8.534, 24.352], [0.634, 6.754, 18.355], [-0.062, 8.535, 22.827], [5.19, 8.533, 22.832], [2.602, 6.783, 23.928], [2.601, 3.285, 23.931], [3.751, 8.533, 24.356], [6.875, 6.848, 20.324], [2.603, 10.282, 23.93], [6.595, 3.284, 22.349], [6.558, 1.534, 24.302], [1.373, 6.877, 20.294], [4.566, 7.8, 14.396], [5.228, 3.286, 15.144], [8.162, 10.6, 18.588], [7.664, 5.009, 16.714], [4.81, 5.739, 13.728], [9.383, 6.251, 15.257], [10.536, 9.893, 14.662], [3.588, 1.681, 16.861], [8.57, 2.38, 13.448], [0.572, 7.593, 14.143], [10.009, 0.75, 13.036], [6.304, 1.709, 13.862], [7.143, 9.905, 16.71], [2.046, 4.859, 10.768], [9.534, 4.974, 18.322], [3.068, 3.403, 18.632], [1.764, 10.556, 16.301], [8.734, 4.842, 13.244], [0.312, 3.119, 18.69], [5.537, 10.226, 15.037]]}, "run_times": ["melt and quench of 2 cells with the learned potential PET-MAD, 64 runs (164 atoms): 2,375 to 5,383 s each on 4 vCPUs (AMD EPYC, Intel Xeon).", "r²SCAN relaxation, 128 runs (164 atoms): 133 to 978 s each on 16 vCPUs (AMD EPYC, Intel Xeon).", "HSE06 single point, 4 runs (164 atoms): 462 to 799 s each on 16 vCPUs (AMD EPYC, Intel Xeon)."]}